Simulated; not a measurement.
{"material": "amorphous SiO₂/largely crystalline HfO₂ with an oxide layer of 75% Ho and 25% Ge", "family": "dipole layers between amorphous silica and largely crystalline hafnia", "design": {"dopant": "Ho", "codopant": "Ge", "share": 25}, "added_cations_1e14_per_cm2": {"Ge": 1.81, "Ho": 5.44}, "method": "Learned potentials made this structure. NEP89 quenched the two films, and PET-MAD relaxed them, and then, with every mass set to 25 u, melted the middle of the stack at 5000 K, held it at 3200 K for 4.5 ps, cooled it to 1400 K in 9 ps and then to 100 K, and relaxed it. r²SCAN in our DFT code at 500 eV (PAW, Γ point, dipole correction) then relaxed it for up to 12 steps, towards 0.12 eV/Å. Atoms tagged 0 stayed where the potentials put them, and those tagged 2 moved as one body. The undoped stacks' and crystalline oxides' values were calculated beforehand in our DFT code, with the same PAW files. A threshold shift is the vacuum step of a blank, which is the same stack with a layer of HfO₂, less this stack's. The learned potential is poor for open 4f shells, so it melted Y in place of Ho, and only the DFT relaxation tells the two apart. There Ho is trivalent, with its 4f electrons held in the core, so their levels are left out of the gap.", "check_against_measurements": "This method missed its check: for six elements, differences between mean shifts were 0.32 V off, where 0.25 was allowed and predicting no change gives 0.44. That supports a large change's direction, and not its size. The other quantities are unchecked. No measured shift was compared for Ge. No measured shift was compared for Ho.", "limits": "There is no silicon channel, gate metal or fixed charge, and the layer was put at the interface by hand. The potentials have no explicit long-range electrostatics. PET-MAD's energies favour large dipoles more than r²SCAN's do, so it probably exaggerates differences between layers. The slab's free faces can set its gap. The melt's height is fixed by an assumed volume for each oxide, which the added thickness mostly repeats.", "note": "This is one small glass. Its step scatters from glass to glass by 0.6 to 1.2 V, depending on the layer, so only the mean of many is a prediction. A state's shares are as our DFT code divides it among the atoms, and another division would give other shares.", "caution": "Some of these results are doubtful; see the notes after them.", "zero_of_the_shifts": "The blank only adds HfO₂ to HfO₂, which should shift nothing, yet its vacuum step lies 0.26 ± 0.05 V from that of the stack with no layer, for an unknown cause. So the zero of these shifts is unsure by about that much, and those from the blank were mostly more negative than the measured ones.", "threshold_shift_of_all_cells_V": {"mean": -0.332, "standard_error": 0.077, "cells": 127, "mean_from_the_stack_with_no_layer": -0.067}, "r2SCAN": {"vacuum_step_hafnia_less_silica_eV": -1.25, "slab_gap_eV": 4.053, "highest_filled_state_shares": {"O": 0.96, "Si": 0.0, "Hf": 0.04, "Ho": 0.0, "Ge": 0.0}, "lowest_empty_state_shares": {"O": 0.51, "Si": 0.02, "Hf": 0.32, "Ho": 0.04, "Ge": 0.11}, "threshold_shift_V": 0.079, "largest_force_left_eV_per_angstrom": 0.145, "dopants": {"Ge": {"effective_coordination_number": 3.99, "oxygen_bond_angstrom": 1.764, "share_of_its_oxygens_on_Si": 0.14, "share_of_its_oxygens_on_Hf": 0.71}, "Ho": {"effective_coordination_number": 5.0, "oxygen_bond_angstrom": 2.243, "share_of_its_oxygens_on_Si": 0.21, "share_of_its_oxygens_on_Hf": 0.86}}, "Si_O_Si_bridges": 43, "oxygens_on_one_Si": 10, "O_O_bonds": 0}, "structure_from_the_learned_potentials": {"cell_angstrom": [10.5, 10.5, 29.0], "elements": "O O O O O Si Si O O O O O O O Si O O Si O O O Si Si Si Si O O Si O O O Si O Si O O O O O O O Si O O O Si O Si O O Si Si O O Si O Si O O Si Si O O O Si O Si O O Si O Si Hf Hf Hf Hf Hf O O O O Hf O O Hf O Hf Hf Hf O O O O Hf O Hf O O O O O O O O O O O O O O O Hf Hf O Hf O Hf O O O Hf O Hf O O O O Hf O Hf O Hf Hf Hf O O O O O O O O O Hf Ho O O Ge O O Ho O O O O Ho Ho O Ge O O O Ho Ho O", "tags": "111011110011111000011110100010110000011011011000010000010010110001100001212121212122212122111222111222212211211212212212111122111111212212212211111111111111111111111", "positions_angstrom": [[2.242, 0.406, 16.749], [2.315, 8.375, 10.894], [2.065, 4.496, 10.201], [6.349, 4.383, 5.883], [6.864, 9.034, 9.297], [1.729, 7.683, 12.263], [1.56, 4.641, 11.749], [2.539, 8.172, 13.566], [3.03, 7.819, 6.235], [0.044, 4.913, 8.613], [10.47, 0.124, 10.258], [8.145, 6.774, 11.522], [8.49, 9.395, 11.878], [5.96, 5.11, 11.668], [3.224, 1.141, 10.808], [4.617, 9.996, 6.404], [5.6, 1.878, 5.889], [1.66, 4.864, 8.67], [2.139, 3.711, 7.637], [2.043, 6.098, 12.194], [5.72, 7.726, 11.958], [6.367, 3.534, 11.744], [2.47, 9.125, 9.474], [7.954, 4.515, 6.147], [6.541, 6.538, 11.168], [3.749, 8.804, 8.584], [10.024, 2.492, 7.569], [2.183, 3.877, 6.016], [6.405, 2.807, 10.247], [4.959, 3.397, 7.962], [1.829, 1.608, 11.464], [9.334, 3.291, 11.551], [3.728, 3.622, 5.586], [8.817, 10.15, 6.283], [9.662, 0.844, 5.552], [1.021, 2.878, 5.421], [1.15, 9.013, 8.582], [7.918, 3.572, 12.243], [6.404, 6.527, 9.539], [2.187, 6.271, 8.074], [10.446, 4.438, 11.831], [2.252, 2.821, 14.243], [5.723, 0.973, 8.362], [9.568, 8.25, 9.851], [2.732, 0.184, 9.647], [6.803, 7.678, 8.434], [1.872, 5.429, 5.608], [10.202, 9.527, 9.066], [5.679, 7.827, 7.265], [4.308, 0.353, 11.753], [5.149, 3.364, 6.335], [10.038, 2.383, 5.941], [9.385, 9.998, 7.784], [8.171, 4.303, 7.762], [5.798, 0.552, 6.78], [3.954, 2.34, 10.044], [9.48, 3.697, 8.511], [8.848, 3.365, 5.401], [9.822, 1.857, 12.105], [4.233, 8.568, 7.07], [9.231, 7.972, 11.398], [9.152, 3.13, 9.957], [7.244, 10.468, 6.4], [8.555, 5.945, 5.63], [9.135, 7.288, 6.35], [2.874, 1.311, 14.07], [5.292, 2.376, 9.143], [8.223, 7.359, 7.709], [0.26, 7.228, 6.528], [1.817, 6.752, 6.563], [8.934, 8.699, 5.548], [0.445, 0.785, 11.668], [0.873, 1.462, 23.163], [7.468, 4.676, 19.47], [3.467, 3.212, 22.078], [4.744, 6.848, 18.227], [8.716, 6.712, 22.055], [8.795, 3.188, 19.988], [2.351, 4.961, 21.782], [6.476, 0.618, 18.303], [7.596, 4.963, 21.77], [4.71, 3.678, 16.441], [4.838, 3.216, 23.551], [7.28, 10.206, 23.588], [6.132, 1.46, 23.174], [9.613, 8.412, 18.438], [3.468, 6.714, 22.075], [2.376, 1.422, 18.555], [8.714, 10.212, 22.054], [2.025, 3.21, 23.599], [3.282, 3.09, 19.894], [6.129, 3.361, 19.983], [3.504, 6.573, 19.786], [6.133, 4.962, 23.171], [10.082, 3.212, 23.53], [0.877, 4.959, 23.165], [5.418, 2.738, 12.75], [4.028, 7.857, 16.647], [5.638, 5.336, 15.501], [4.878, 1.468, 21.593], [4.878, 8.462, 21.591], [7.281, 6.712, 23.586], [2.023, 6.712, 23.592], [8.864, 6.809, 16.408], [7.597, 8.461, 21.767], [10.125, 1.465, 21.573], [9.16, 0.577, 14.64], [3.674, 0.173, 19.543], [10.125, 8.466, 21.575], [0.924, 0.3, 19.379], [8.565, 3.679, 15.471], [6.134, 8.459, 23.17], [9.893, 6.4, 18.357], [7.281, 3.213, 23.588], [0.877, 8.463, 23.162], [8.546, 6.415, 19.915], [3.466, 10.215, 22.074], [4.837, 10.215, 23.546], [6.626, 3.484, 17.256], [2.022, 10.212, 23.595], [4.914, 1.036, 13.746], [6.751, 0.24, 13.122], [9.845, 1.597, 19.399], [5.781, 8.578, 18.56], [10.084, 6.713, 23.529], [4.837, 6.714, 23.551], [0.947, 6.555, 19.635], [7.61, 9.358, 18.64], [4.813, 9.737, 14.846], [0.91, 0.259, 14.945], [0.966, 2.906, 18.688], [2.28, 4.925, 19.162], [8.714, 3.213, 22.055], [5.218, 1.766, 19.505], [2.349, 1.464, 21.78], [10.125, 4.96, 21.577], [8.863, 4.704, 17.908], [2.352, 8.466, 21.782], [4.875, 4.967, 21.592], [6.509, 5.932, 18.129], [10.081, 10.218, 23.528], [7.596, 1.461, 21.776], [0.158, 9.084, 15.742], [7.48, 5.105, 16.305], [10.46, 3.531, 16.68], [3.042, 3.67, 15.34], [3.788, 4.956, 17.784], [9.035, 8.493, 15.894], [5.516, 1.88, 15.45], [9.422, 1.686, 17.458], [4.398, 7.679, 14.459], [8.192, 8.441, 14.33], [0.084, 7.752, 12.253], [8.68, 10.452, 19.934], [7.906, 9.627, 16.696], [7.643, 1.693, 16.226], [4.525, 10.086, 17.01], [0.986, 5.266, 17.543], [8.289, 10.02, 13.551], [0.805, 2.371, 14.918], [0.676, 10.352, 12.976], [4.208, 2.036, 17.723], [0.9, 8.704, 19.798], [6.167, 9.698, 11.123], [2.198, 3.675, 12.879]]}, "structure_after_r2SCAN": {"cell_angstrom": [10.5, 10.5, 29.0], "elements": "O O O O O Si Si O O O O O O O Si O O Si O O O Si Si Si Si O O Si O O O Si O Si O O O O O O O Si O O O Si O Si O O Si Si O O Si O Si O O Si Si O O O Si O Si O O Si O Si Hf Hf Hf Hf Hf O O O O Hf O O Hf O Hf Hf Hf O O O O Hf O Hf O O O O O O O O O O O O O O O Hf Hf O Hf O Hf O O O Hf O Hf O O O O Hf O Hf O Hf Hf Hf O O O O O O O O O Hf Ho O O Ge O O Ho O O O O Ho Ho O Ge O O O Ho Ho O", "tags": "111011110011111000011110100010110000011011011000010000010010110001100001212121212122212122111222111222212211211212212212111122111111212212212211111111111111111111111", "positions_angstrom": [[2.229, 0.739, 16.645], [2.281, 8.558, 10.92], [2.073, 4.497, 10.18], [6.349, 4.383, 5.883], [6.862, 9.034, 9.289], [1.646, 7.804, 12.239], [1.507, 4.745, 11.681], [2.425, 8.215, 13.57], [3.03, 7.819, 6.235], [0.044, 4.913, 8.613], [10.453, 0.161, 10.222], [8.091, 6.877, 11.549], [8.426, 9.536, 11.763], [5.942, 5.191, 11.658], [3.178, 1.202, 10.71], [4.617, 9.996, 6.404], [5.6, 1.878, 5.889], [1.66, 4.864, 8.67], [2.139, 3.711, 7.637], [1.938, 6.231, 12.037], [5.668, 7.832, 11.852], [6.337, 3.62, 11.732], [2.471, 9.198, 9.45], [7.954, 4.515, 6.147], [6.505, 6.616, 11.144], [3.749, 8.804, 8.584], [10.024, 2.492, 7.569], [2.183, 3.877, 6.016], [6.378, 2.842, 10.262], [4.959, 3.397, 7.962], [1.797, 1.683, 11.374], [9.299, 3.347, 11.525], [3.728, 3.622, 5.586], [8.817, 10.15, 6.283], [9.662, 0.844, 5.552], [1.021, 2.878, 5.421], [1.15, 9.013, 8.582], [7.89, 3.632, 12.224], [6.413, 6.518, 9.517], [2.187, 6.271, 8.074], [10.4, 4.506, 11.777], [2.2, 3.001, 14.176], [5.723, 0.973, 8.362], [9.562, 8.26, 9.845], [2.711, 0.275, 9.511], [6.803, 7.678, 8.434], [1.872, 5.429, 5.608], [10.202, 9.527, 9.066], [5.679, 7.827, 7.265], [4.244, 0.41, 11.664], [5.149, 3.364, 6.335], [10.038, 2.383, 5.941], [9.385, 9.998, 7.784], [8.171, 4.303, 7.762], [5.798, 0.552, 6.78], [3.937, 2.41, 10.008], [9.48, 3.697, 8.511], [8.848, 3.365, 5.401], [9.795, 1.912, 12.058], [4.233, 8.568, 7.07], [9.168, 8.077, 11.393], [9.11, 3.137, 9.942], [7.244, 10.468, 6.4], [8.555, 5.945, 5.63], [9.135, 7.288, 6.35], [2.786, 1.487, 13.997], [5.295, 2.388, 9.142], [8.223, 7.359, 7.709], [0.26, 7.228, 6.528], [1.817, 6.752, 6.563], [8.934, 8.699, 5.548], [0.427, 0.854, 11.608], [0.673, 1.966, 22.958], [7.281, 5.147, 19.313], [3.268, 3.717, 21.873], [4.592, 7.299, 18.106], [8.516, 7.216, 21.85], [8.574, 3.632, 19.791], [2.152, 5.465, 21.578], [6.359, 0.964, 18.17], [7.396, 5.467, 21.565], [4.532, 4.137, 16.436], [4.639, 3.721, 23.346], [7.081, 10.711, 23.383], [5.933, 1.965, 22.969], [9.481, 8.828, 18.204], [3.269, 7.218, 21.87], [2.245, 1.844, 18.432], [8.514, 10.716, 21.849], [1.825, 3.714, 23.394], [2.93, 3.643, 19.728], [5.85, 3.847, 19.588], [3.276, 7.077, 19.608], [5.933, 5.466, 22.966], [9.883, 3.716, 23.325], [0.678, 5.464, 22.96], [5.373, 2.888, 12.774], [3.875, 8.259, 16.548], [5.44, 5.815, 15.315], [4.678, 1.973, 21.388], [4.678, 8.967, 21.386], [7.082, 7.216, 23.381], [1.824, 7.217, 23.387], [8.682, 7.178, 16.28], [7.398, 8.966, 21.562], [9.925, 1.97, 21.368], [9.113, 0.866, 14.496], [3.528, 0.667, 19.497], [9.926, 8.97, 21.37], [0.756, 0.729, 19.194], [8.477, 4.09, 15.226], [5.935, 8.964, 22.965], [9.703, 6.793, 18.167], [7.081, 3.718, 23.383], [0.677, 8.967, 22.958], [8.299, 6.94, 19.688], [3.266, 10.72, 21.869], [4.637, 10.72, 23.341], [6.475, 3.779, 16.794], [1.823, 10.717, 23.39], [4.832, 1.128, 13.639], [6.72, 0.475, 12.963], [9.683, 2.055, 19.185], [5.705, 8.924, 18.439], [9.884, 7.218, 23.324], [4.637, 7.218, 23.346], [0.714, 6.999, 19.479], [7.499, 9.744, 18.477], [4.748, 9.832, 14.617], [0.836, 0.52, 14.867], [0.752, 3.259, 18.43], [2.075, 5.407, 19.023], [8.514, 3.717, 21.85], [5.169, 2.083, 19.344], [2.15, 1.969, 21.575], [9.926, 5.465, 21.372], [8.638, 5.093, 17.716], [2.152, 8.97, 21.577], [4.676, 5.471, 21.387], [6.268, 6.21, 17.885], [9.881, 10.722, 23.323], [7.397, 1.966, 21.572], [0.08, 9.396, 15.708], [7.328, 5.475, 16.06], [10.278, 3.919, 16.483], [3.006, 3.877, 15.236], [3.585, 5.417, 17.63], [8.928, 8.868, 15.81], [5.369, 1.742, 15.455], [9.187, 2.112, 17.262], [4.288, 7.777, 14.447], [8.19, 8.737, 14.21], [0.006, 7.888, 12.268], [8.547, 10.885, 19.743], [7.746, 10.003, 16.518], [7.545, 2.042, 15.903], [4.46, 10.528, 16.711], [0.775, 5.656, 17.383], [8.268, 10.285, 13.395], [0.74, 2.637, 14.856], [0.645, 10.457, 12.939], [4.1, 2.481, 17.651], [0.69, 9.138, 19.61], [6.122, 9.77, 11.062], [2.182, 3.813, 12.801]]}, "notes_on_the_results": {"known_limit": "Where our DFT code holds a lanthanide's 4f shell in the core, it uses pslibrary's PAW files with an added f projector. That projector was set by agreement with VASP, so a repeat in VASP isn't wholly independent. "}, "run_times": ["melt and quench of 2 cells with the learned potential PET-MAD, 64 runs (165 atoms): 2,125 to 6,753 s each on 4 vCPUs (AMD EPYC, Intel Xeon).", "r²SCAN relaxation in our DFT code, 128 runs (165 atoms): 125 to 867 s each on 16 vCPUs (AMD EPYC, Intel Xeon).", "HSE06 single point in our DFT code, 4 runs (165 atoms): 452 to 1,089 s each on 16 vCPUs (AMD EPYC, Intel Xeon)."]}